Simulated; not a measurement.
{"material": "amorphous SiO₂/largely crystalline HfO₂ with an oxide layer of 75% Ag and 25% Be", "family": "dipole layers between amorphous silica and largely crystalline hafnia", "design": {"dopant": "Be", "codopant": "Ag", "share": 75}, "added_cations_1e14_per_cm2": {"Ag": 5.44, "Be": 1.81}, "method": "Learned potentials made this structure. NEP89 quenched the two films, and PET-MAD relaxed them, and then, with every mass set to 25 u, melted the middle of the stack at 5000 K, held it at 3200 K for 4.5 ps, cooled it to 1400 K in 9 ps and then to 100 K, and relaxed it. r²SCAN at 500 eV (PAW, Γ point, dipole correction) then relaxed it for up to 12 steps, towards 0.12 eV/Å. Atoms tagged 0 stayed where the potentials put them, and those tagged 2 moved as one body. The undoped stacks' and crystalline oxides' values were calculated beforehand in the DFT code, with the same PAW files. A threshold shift is the vacuum step of a blank, which is the same stack with a layer of HfO₂, less this stack's.", "check_against_measurements": "This method missed its check: for six elements, differences between mean shifts were 0.32 V off, where 0.25 was allowed and predicting no change gives 0.44. That supports a large change's direction, and not its size. The other quantities are unchecked. No measured shift was compared for Ag. No measured shift was compared for Be.", "limits": "There is no silicon channel, gate metal or fixed charge, and the layer was put at the interface by hand. The potentials have no explicit long-range electrostatics. PET-MAD's energies favour large dipoles more than r²SCAN's do, so it probably exaggerates differences between layers. The slab's free faces can set its gap. The melt's height is fixed by an assumed volume for each oxide, which the added thickness mostly repeats.", "note": "This is one small glass. Its step scatters from glass to glass by 0.6 to 1.2 V, depending on the layer, so only the mean of many is a prediction. A state's shares are as the DFT code divides it among the atoms, and another division would give other shares.", "zero_of_the_shifts": "The blank only adds HfO₂ to HfO₂, which should shift nothing, yet its vacuum step lies 0.26 ± 0.05 V from that of the stack with no layer, for an unknown cause. So the zero of these shifts is unsure by about that much, and those from the blank were mostly more negative than the measured ones.", "threshold_shift_of_all_cells_V": {"mean": -0.872, "standard_error": 0.078, "cells": 122, "mean_from_the_stack_with_no_layer": -0.612}, "r2SCAN": {"vacuum_step_hafnia_less_silica_eV": 1.39, "slab_gap_eV": 1.774, "highest_filled_state_shares": {"O": 0.41, "Si": 0.0, "Hf": 0.02, "Be": 0.01, "Ag": 0.57}, "lowest_empty_state_shares": {"O": 0.47, "Si": 0.06, "Hf": 0.02, "Be": 0.01, "Ag": 0.44}, "threshold_shift_V": -2.444, "largest_force_left_eV_per_angstrom": 0.076, "dopants": {"Ag": {"effective_coordination_number": 2.61, "oxygen_bond_angstrom": 2.255, "share_of_its_oxygens_on_Si": 0.2, "share_of_its_oxygens_on_Hf": 0.8}, "Be": {"effective_coordination_number": 2.96, "oxygen_bond_angstrom": 1.543, "share_of_its_oxygens_on_Si": 0.0, "share_of_its_oxygens_on_Hf": 1.0}}, "Si_O_Si_bridges": 48, "oxygens_on_one_Si": 0, "O_O_bonds": 0}, "structure_from_the_learned_potentials": {"cell_angstrom": [10.5, 10.5, 28.0], "elements": "O Si O O O Si Si Si Si O O Si O O Si O O Si O O O Si O O O O O Si Si Si O O O O O Si O Si O Si O O O Si Si O O O Si Si O O Si O Si O O O O O O Si O O Si O O O O O O Si Hf O O Hf O Hf O Hf O O Hf O Hf O O O O O Hf Hf Hf O O Hf O O O Hf O Hf O Hf O O O O Hf Hf Hf Hf O Hf O O O Hf O O O O O Hf O Hf O O O O Hf O O O O Hf O O O O O Hf O O Be O O Ag Ag O Ag O Be Ag Ag Ag O", "tags": "0001011010000111101011011110001101000101110000011001111010000110010101112222112111222211111122212211222211112211122221122121221111122111212222111111111111111", "positions_angstrom": [[9.705, 2.914, 5.09], [5.353, 4.503, 6.501], [2.316, 9.972, 5.615], [6.15, 3.702, 10.408], [0.91, 6.389, 7.43], [9.227, 6.249, 11.633], [5.253, 10.422, 11.495], [0.956, 6.766, 5.831], [1.632, 7.028, 11.465], [6.154, 0.969, 7.696], [7.594, 1.298, 5.528], [10.492, 2.656, 8.24], [0.578, 3.699, 7.145], [7.669, 8.621, 10.097], [4.949, 2.66, 10.701], [1.52, 7.227, 9.86], [2.2, 10.078, 10.002], [9.18, 1.547, 5.867], [5.295, 10.078, 9.909], [6.654, 5.392, 6.121], [1.087, 3.657, 11.509], [2.289, 9.901, 11.616], [1.204, 1.643, 8.618], [1.02, 0.222, 12.243], [8.154, 7.313, 12.312], [5.63, 1.523, 11.681], [9.122, 4.622, 11.856], [7.882, 5.614, 7.127], [3.874, 9.891, 6.151], [2.011, 6.292, 8.616], [0.194, 6.693, 12.145], [6.428, 6.273, 9.785], [5.508, 2.968, 5.984], [2.609, 5.775, 11.784], [10.183, 0.298, 5.517], [0.75, 9.684, 6.08], [4.953, 0.424, 5.449], [7.753, 7.168, 9.39], [9.308, 1.839, 7.465], [2.422, 4.393, 10.938], [10.166, 0.075, 9.992], [3.685, 3.457, 11.308], [0.666, 5.363, 5.008], [6.073, 1.426, 6.131], [3.725, 6.947, 6.314], [9.153, 5.271, 6.282], [5.13, 4.514, 8.122], [2.254, 4.827, 9.365], [10.013, 3.411, 11.189], [10.303, 4.247, 5.824], [4.221, 5.457, 5.856], [9.883, 3.326, 9.586], [0.997, 0.086, 9.029], [8.898, 9.913, 12.149], [6.316, 4.749, 9.202], [3.804, 10.355, 7.715], [9.553, 1.965, 11.837], [2.442, 7.147, 5.378], [4.506, 8.368, 6.076], [0.769, 9.697, 7.713], [0.193, 8.203, 5.614], [7.769, 8.808, 11.716], [6.352, 9.46, 12.218], [7.91, 7.113, 7.777], [4.909, 0.551, 8.665], [2.179, 8.375, 12.116], [7.689, 4.542, 8.348], [4.386, 1.913, 9.383], [3.37, 6.848, 7.91], [3.759, 10.345, 12.106], [9.081, 6.472, 10.037], [10.047, 0.415, 11.569], [0.865, 6.562, 22.553], [0.856, 2.56, 20.985], [0.864, 5.085, 21.169], [4.363, 1.308, 22.566], [9.64, 3.686, 19.349], [2.637, 10.202, 17.774], [2.614, 5.411, 22.986], [0.896, 2.312, 18.88], [2.549, 4.57, 15.424], [9.246, 4.698, 15.464], [6.112, 3.971, 21.459], [6.114, 0.16, 22.992], [0.861, 1.305, 22.565], [7.86, 10.338, 21.171], [7.833, 0.916, 17.376], [2.61, 3.715, 19.258], [2.607, 1.144, 19.214], [6.398, 0.351, 15.427], [6.06, 4.932, 17.652], [4.342, 2.31, 18.868], [7.863, 6.561, 22.556], [4.359, 7.808, 20.978], [0.863, 10.34, 21.164], [9.645, 4.934, 17.65], [2.611, 2.602, 22.94], [7.858, 2.561, 20.98], [7.859, 6.144, 17.067], [9.732, 10.234, 17.507], [6.115, 7.851, 22.933], [7.862, 1.309, 22.564], [4.364, 10.336, 21.177], [2.613, 3.969, 21.464], [0.787, 3.643, 17.381], [7.89, 8.989, 17.25], [4.407, 3.624, 17.349], [9.549, 6.443, 19.025], [6.112, 9.223, 21.461], [9.612, 9.226, 21.45], [6.0, 10.25, 17.566], [2.604, 4.98, 17.529], [9.334, 0.37, 15.471], [4.363, 6.556, 22.561], [2.606, 7.854, 22.931], [9.605, 2.605, 22.942], [7.858, 7.811, 20.971], [0.841, 7.536, 18.814], [2.604, 6.453, 19.036], [9.614, 5.416, 22.983], [4.362, 5.085, 21.17], [6.448, 4.716, 15.468], [9.613, 7.856, 22.921], [4.372, 7.53, 18.817], [4.359, 2.557, 20.98], [2.611, 9.222, 21.456], [2.619, 8.942, 19.348], [4.36, 6.124, 17.282], [9.604, 8.961, 19.255], [6.123, 8.968, 19.252], [7.867, 7.638, 18.742], [9.614, 0.161, 22.981], [6.113, 5.409, 22.984], [9.698, 1.16, 18.973], [6.059, 1.168, 19.057], [7.866, 2.277, 18.912], [2.608, 0.159, 22.984], [6.168, 6.45, 19.018], [7.862, 5.088, 21.168], [0.865, 7.81, 20.967], [6.11, 2.602, 22.935], [9.611, 3.973, 21.465], [6.072, 3.694, 19.341], [0.914, 8.964, 17.356], [7.848, 5.282, 15.71], [1.07, 0.962, 17.169], [4.314, 8.933, 17.347], [9.454, 2.529, 15.321], [7.551, 1.303, 13.485], [0.842, 6.135, 17.275], [4.475, 4.829, 14.72], [4.248, 0.922, 17.276], [7.86, 0.483, 15.862], [6.098, 2.524, 15.474], [2.021, 2.426, 15.69], [0.674, 4.945, 14.502], [7.855, 3.666, 17.51]]}, "structure_after_r2SCAN": {"cell_angstrom": [10.5, 10.5, 28.0], "elements": "O Si O O O Si Si Si Si O O Si O O Si O O Si O O O Si O O O O O Si Si Si O O O O O Si O Si O Si O O O Si Si O O O Si Si O O Si O Si O O O O O O Si O O Si O O O O O O Si Hf O O Hf O Hf O Hf O O Hf O Hf O O O O O Hf Hf Hf O O Hf O O O Hf O Hf O Hf O O O O Hf Hf Hf Hf O Hf O O O Hf O O O O O Hf O Hf O O O O Hf O O O O Hf O O O O O Hf O O Be O O Ag Ag O Ag O Be Ag Ag Ag O", "tags": "0001011010000111101011011110001101000101110000011001111010000110010101112222112111222211111122212211222211112211122221122121221111122111212222111111111111111", "positions_angstrom": [[9.705, 2.914, 5.09], [5.353, 4.503, 6.501], [2.316, 9.972, 5.615], [6.152, 3.702, 10.398], [0.91, 6.389, 7.43], [9.2, 6.264, 11.633], [5.25, 10.435, 11.512], [0.956, 6.766, 5.831], [1.632, 7.059, 11.438], [6.154, 0.969, 7.696], [7.594, 1.298, 5.528], [10.492, 2.656, 8.24], [0.578, 3.699, 7.145], [7.644, 8.633, 10.092], [4.94, 2.665, 10.678], [1.533, 7.256, 9.826], [2.202, 10.1, 10.002], [9.18, 1.547, 5.867], [5.28, 10.091, 9.912], [6.654, 5.392, 6.121], [1.098, 3.636, 11.457], [2.285, 9.931, 11.625], [1.204, 1.643, 8.618], [1.0, 0.228, 12.237], [8.114, 7.312, 12.299], [5.629, 1.536, 11.64], [9.132, 4.631, 11.82], [7.882, 5.614, 7.127], [3.874, 9.891, 6.151], [2.011, 6.292, 8.616], [0.165, 6.782, 12.048], [6.402, 6.284, 9.757], [5.508, 2.968, 5.984], [2.599, 5.797, 11.731], [10.183, 0.298, 5.517], [0.75, 9.684, 6.08], [4.953, 0.424, 5.449], [7.734, 7.184, 9.393], [9.308, 1.839, 7.465], [2.418, 4.403, 10.921], [10.157, 0.072, 9.989], [3.683, 3.472, 11.266], [0.666, 5.363, 5.008], [6.073, 1.426, 6.131], [3.725, 6.947, 6.314], [9.153, 5.271, 6.282], [5.13, 4.514, 8.122], [2.244, 4.827, 9.337], [10.023, 3.423, 11.167], [10.303, 4.247, 5.824], [4.221, 5.457, 5.856], [9.88, 3.357, 9.555], [0.986, 0.086, 9.044], [8.884, 9.901, 12.122], [6.316, 4.755, 9.205], [3.804, 10.355, 7.715], [9.538, 1.976, 11.771], [2.442, 7.147, 5.378], [4.506, 8.368, 6.076], [0.769, 9.697, 7.713], [0.193, 8.203, 5.614], [7.743, 8.817, 11.724], [6.318, 9.441, 12.209], [7.91, 7.113, 7.777], [4.909, 0.551, 8.665], [2.201, 8.393, 12.082], [7.689, 4.542, 8.348], [4.387, 1.929, 9.346], [3.37, 6.848, 7.91], [3.75, 10.393, 12.104], [9.041, 6.461, 10.028], [10.02, 0.412, 11.581], [0.875, 7.306, 22.179], [0.866, 3.304, 20.611], [0.874, 5.829, 20.795], [4.373, 2.052, 22.192], [9.65, 4.435, 18.97], [2.644, 10.958, 17.409], [2.624, 6.155, 22.611], [0.898, 3.066, 18.512], [2.618, 5.274, 15.074], [9.214, 5.448, 15.083], [6.122, 4.715, 21.085], [6.125, 0.904, 22.618], [0.871, 2.049, 22.191], [7.871, 11.082, 20.797], [7.835, 1.702, 16.981], [2.625, 4.458, 18.869], [2.609, 1.893, 18.835], [6.401, 1.029, 15.045], [6.069, 5.696, 17.296], [4.352, 3.06, 18.496], [7.873, 7.305, 22.182], [4.369, 8.553, 20.604], [0.873, 11.084, 20.79], [9.649, 5.693, 17.299], [2.621, 3.346, 22.566], [7.868, 3.305, 20.606], [7.872, 6.933, 16.699], [9.75, 10.985, 17.153], [6.125, 8.595, 22.559], [7.872, 2.054, 22.19], [4.374, 11.08, 20.802], [2.623, 4.713, 21.09], [0.783, 4.394, 17.009], [7.891, 9.77, 16.86], [4.442, 4.374, 16.973], [9.557, 7.197, 18.662], [6.122, 9.967, 21.087], [9.622, 9.97, 21.076], [5.995, 10.997, 17.218], [2.63, 5.73, 17.178], [9.318, 1.065, 15.073], [4.373, 7.3, 22.186], [2.616, 8.598, 22.556], [9.615, 3.349, 22.568], [7.868, 8.555, 20.597], [0.856, 8.287, 18.446], [2.614, 7.196, 18.669], [9.624, 6.16, 22.609], [4.372, 5.829, 20.796], [6.453, 5.479, 15.135], [9.623, 8.6, 22.546], [4.378, 8.282, 18.454], [4.369, 3.301, 20.606], [2.621, 9.966, 21.082], [2.627, 9.686, 18.964], [4.368, 6.882, 16.92], [9.608, 9.714, 18.862], [6.136, 9.716, 18.872], [7.875, 8.398, 18.366], [9.624, 0.905, 22.607], [6.123, 6.154, 22.61], [9.703, 1.911, 18.603], [6.066, 1.913, 18.688], [7.87, 3.036, 18.534], [2.618, 0.903, 22.61], [6.183, 7.207, 18.657], [7.872, 5.832, 20.794], [0.875, 8.554, 20.593], [6.12, 3.346, 22.56], [9.621, 4.717, 21.09], [6.085, 4.438, 18.961], [0.925, 9.713, 16.983], [7.844, 6.04, 15.372], [1.061, 1.711, 16.798], [4.323, 9.686, 16.982], [9.411, 3.252, 14.989], [7.514, 2.043, 13.244], [0.859, 6.889, 16.907], [4.527, 5.552, 14.315], [4.257, 1.681, 16.9], [7.856, 1.103, 15.527], [6.028, 3.248, 15.168], [1.965, 3.123, 15.264], [0.696, 5.609, 14.402], [7.87, 4.437, 17.138]]}, "run_times": ["melt and quench of 2 cells with the learned potential PET-MAD, 64 runs (157 atoms): 2,013 to 5,368 s each on 4 vCPUs (AMD EPYC, Intel Xeon).", "r²SCAN relaxation, 124 runs (157 atoms): 107 to 749 s each on 16 vCPUs (AMD EPYC, Intel Xeon).", "HSE06 single point, 4 runs (157 atoms): 592 to 692 s each on 16 vCPUs (AMD EPYC)."]}